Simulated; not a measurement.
{"fragment": "SiH3", "formula": "SiH3", "covered_by": "Me-amd*, 4 in the cell, or 2.5 a nm²", "abbreviations": {"Me-amd": "N,N'-dimethylacetamidinate, C4H9N2"}, "face": "Rh(111)", "about": "Part of a network of reactions for the thermal atomic layer deposition of Rh on itself. The slab was cut from the crystal at rev-vdW-DF2's lattice (a = 3.811 Å), and is 6.6 Å thick, with its lowest 50% of atoms held. In rev-vdW-DF2's tests of this slab with Cl, CO and an adatom, a finer k-mesh than the energies' moved an energy of adsorption by up to 0.01 eV (0.6%), a wider cell (where the site was the same) by 0.04 eV (2.1%), and more held layers by 0.06 eV (3.0%), where the percentages are of those energies' mean size. The clean slab has no moment in rev-vdW-DF2, but r²SCAN+rVV10 has a magnetic state that is 3 meV an atom lower, which isn't used.", "method": "Plane-wave PAW DFT in our DFT code. rev-vdW-DF2 made the structures and vibrations, from starts that learned potentials proposed, and r²SCAN+rVV10, optB88-vdW and RPBE are single points on those structures. optB88-vdW is close kin to rev-vdW-DF2, so their agreement shows little. RPBE has no dispersion, so it binds large fragments too weakly, to the slab and to each other. A star marks what is adsorbed. Energies are electronic, with no zero-point energy unless they say so. PET-MAD ran with D3 dispersion. The slab is Rh100, with its lowest 50 atoms held, in a cell of 1.57 nm² by 25 Å, with a dipole correction. Its k-mesh is 2×2 shifted for structures and 3×3 for energies, which are extrapolated from a Gaussian smearing of 0.2 eV. Each energy had a search for lower electronic states. rev-vdW-DF2's also tested for a magnet, and the other methods have spin only where it found one. In a bond or a structure the slab's atoms are marked (s) and the layer's (l), and z is from the slab's highest atom under the layer alone. Atoms count as bonded within 1.22 times the sum of their covalent radii plus 0.1 Å, and hollows of different stacking aren't told apart. Wavenumbers are with the slab held still, so by the reduced mass the stretch of a bond to one of its atoms is too low, by up to about half where that atom is much the lighter. The layer is held still too, so the stretch of a heavy atom's bond to one of its light atoms can be several times too low. The layer's copies are spectators, and whatever the equation names is added to them. Every structure has that same count, which stay whole on the slab but are arranged anew, and its energy is taken against the layer alone, as its own search arranged it, which needn't be the lowest way. What is added can squeeze the spectators into the rest of a small cell, which can cost more than on a wide face at this coverage. Only a metal atom that is added, bare or in a complex, may bond to spectators, and not if one of its ligands is their like. Any other bond to one counts as another species, and so as another step. Whether such a layer would form, or last at a process's temperature, isn't tested here.", "the_layer_alone_in_rev-vdW-DF2": {"copies_by_their_bonds": {"N to 1 Rh (×2)": 4}}, "known_errors": ["Against 9 binding energies of H, O and small molecules on Ru, Rh and Ir, derived from measurements, the mean absolute error was 0.33 eV (29% of the mean size) in rev-vdW-DF2, 0.49 (43%) in r²SCAN+rVV10, 0.33 (29%) in optB88-vdW and 0.29 (25%) in RPBE. In rev-vdW-DF2, all of them were too strong. RPBE's error is mostly that of NH₃ and two alkanes, which it binds too weakly or not at all. In rev-vdW-DF2, 7 differences between them of over 0.2 eV (0.61 on average) were 25% off, and 100% had the right sign. So rev-vdW-DF2 missed our pass mark (0.2 eV and 25%, with differences under 50% off and 85% right in sign). Trends between faces are barely tested. No measured case had a halogen, a precursor or a large ligand, or was on Mo or a compound.", "That check is of clean faces. Among spectators only two values were checked, water's binding among O on Ru and CO's barrier to burning among O on Rh (with 0.44 of a layer, against the measured 0.5), and the mean absolute error was 0.18 eV (20% of the mean size) in rev-vdW-DF2, 0.33 (37%) in r²SCAN+rVV10, 0.18 (21%) in optB88-vdW and 0.27 (30%) in RPBE. These are too few for a pass.", "A lower arrangement may exist. A fragment that is no step's reactant has seldom had such a start.", "Of 161 random states and tops on covered faces, a search twice as long from another seed found one lower by over 0.1 eV for 29 (18%), by 1.12 eV at most, and only a higher one for 25. It found one for 1 of the 2 that had none.", "In 14 random cases with no spin in the narrower cells, VASP's r²SCAN+rVV10 gave the saddles' heights over their two ends within 0.008 eV of this program's on average (1.0% of their mean size), and 0.04 eV at worst."], "search": "The learned potential PET-MAD relaxed 73 starts, and then 32 changes to the lowest. Some were set aside, as it broke up (19 starts). Another learned potential relaxed the lowest again. DFT relaxed 3 of the proposed structures.", "reaction": "SiH4(g) → SiH3* + 0.5 H2(g)", "its_energy_eV": {"covered": {"rev-vdW-DF2": -2.31, "r²SCAN+rVV10": -2.71, "optB88-vdW": -2.13, "RPBE": -1.38, "range": "1.33 eV, 62% of their mean size (0.58 eV without RPBE)", "signs": "agree"}}, "in_rev-vdW-DF2": {"bonded": "Si to 3 Rh; H to 1 Rh (×2)", "bonds_to_the_slab_Å": {"Si1–Rh(s)": [2.26, 2.31, 2.34], "H2–Rh(s)": [1.65], "H4–Rh(s)": [1.62]}, "own_bonds_Å": {"Si1–H2": 1.79, "Si1–H3": 1.51}, "bader_charge_e": 0.6, "bader_charges_e": {"Si1": 1.73, "H2": -0.3, "H3": -0.65, "H4": -0.18}, "work_function_eV": {"the_layer_alone": 3.09, "with_it": 3.1}, "wavenumbers_cm-1": "179 219 286 344 374 452 510 643 889 1718 1844 2043", "to_the_nearest_spectators_Å": ["H4–H(l) 2.38", "H2–C(l) 2.60", "H4–H(l) 3.11"], "structure_Å": "Si1 0.00 0.00 1.59; H2 -0.30 1.77 1.63; H3 0.07 -0.09 3.09; H4 -1.69 -0.97 1.60; Rh(s) -1.52 -0.72 0.01; Rh(s) -0.11 1.71 -0.01; Rh(s) 1.30 -0.70 -0.12; H(l) -2.93 0.09 3.33; C(l) -0.05 4.13 2.70; H(l) -2.70 -3.86 2.14"}, "notes": ["On the clean face it relaxed to 3 H* + Si*.", "Some of the clean face's values are from a cell of another width."], "run_times": ["a search for a fragment's layers with the learned potential PET-MAD (220 atoms): 6,507 s on 16 vCPUs (AMD EPYC).", "anneals by molecular dynamics, and relaxations with a learned potential, and not DFT (160 atoms): 91 s on one shared H100.", "relaxations with a learned potential, and not DFT, 2 runs (160 to 164 atoms): 2 to 4 s each on one shared H100.", "rev-vdW-DF2 relaxation of a slab in our DFT code, 7 runs (160 to 164 atoms): 304 to 1,934 s each on 16 vCPUs (AMD EPYC, Intel Xeon).", "rev-vdW-DF2 single point on a slab in our DFT code, with a search for lower electronic states, 3 runs (160 to 164 atoms): 145 to 1,406 s each on 16 vCPUs (AMD EPYC, Intel Xeon).", "a search for a fragment's poses with the learned potential PET-MAD (104 atoms): 330 s on 16 vCPUs (Intel Xeon).", "a search for a fragment's poses among spectators with the learned potential PET-MAD (164 atoms): 860 s on 16 vCPUs (Intel Xeon).", "r²SCAN+rVV10 single point on a slab in our DFT code, with a search for lower electronic states, 2 runs (160 to 164 atoms): 426 to 496 s each on 16 vCPUs (AMD EPYC).", "optB88-vdW single point on a slab in our DFT code, with a search for lower electronic states, 2 runs (160 to 164 atoms): 123 to 158 s each on 16 vCPUs (AMD EPYC).", "RPBE single point on a slab in our DFT code, with a search for lower electronic states, 2 runs (160 to 164 atoms): 123 to 175 s each on 16 vCPUs (AMD EPYC).", "rev-vdW-DF2 force constants of an adsorbate by finite differences in our DFT code (164 atoms): 736 s on 16 vCPUs (AMD EPYC)."]}